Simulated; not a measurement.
{"material": "amorphous SiO₂/largely crystalline HfO₂ with an oxide layer of Po", "family": "dipole layers between amorphous silica and largely crystalline hafnia", "design": {"dopant": "Po", "codopant": null, "share": 50}, "added_cations_1e14_per_cm2": {"Po": 7.26}, "method": "Learned potentials made this structure. NEP89 quenched the two films, and PET-MAD relaxed them, and then, with every mass set to 25 u, melted the middle of the stack at 5000 K, held it at 3200 K for 4.5 ps, cooled it to 1400 K in 9 ps and then to 100 K, and relaxed it. r²SCAN at 500 eV (PAW, Γ point, dipole correction) then relaxed it for up to 12 steps, towards 0.12 eV/Å. Atoms tagged 0 stayed where the potentials put them, and those tagged 2 moved as one body. The undoped stacks' and crystalline oxides' values were calculated beforehand in the DFT code, with the same PAW files. A threshold shift is the vacuum step of a blank, which is the same stack with a layer of HfO₂, less this stack's.", "check_against_measurements": "This method missed its check: for six elements, differences between mean shifts were 0.32 V off, where 0.25 was allowed and predicting no change gives 0.44. That supports a large change's direction, and not its size. The other quantities are unchecked. No measured shift was compared for Po.", "limits": "There is no silicon channel, gate metal or fixed charge, and the layer was put at the interface by hand. The potentials have no explicit long-range electrostatics. PET-MAD's energies favour large dipoles more than r²SCAN's do, so it probably exaggerates differences between layers. The slab's free faces can set its gap. The melt's height is fixed by an assumed volume for each oxide, which the added thickness mostly repeats.", "note": "This is one small glass. Its step scatters from glass to glass by 0.6 to 1.2 V, depending on the layer, so only the mean of many is a prediction. A state's shares are as the DFT code divides it among the atoms, and another division would give other shares.", "zero_of_the_shifts": "The blank only adds HfO₂ to HfO₂, which should shift nothing, yet its vacuum step lies 0.26 ± 0.05 V from that of the stack with no layer, for an unknown cause. So the zero of these shifts is unsure by about that much, and those from the blank were mostly more negative than the measured ones.", "threshold_shift_of_all_cells_V": {"mean": -0.785, "standard_error": 0.059, "cells": 126, "mean_from_the_stack_with_no_layer": -0.517}, "r2SCAN": {"vacuum_step_hafnia_less_silica_eV": -0.122, "slab_gap_eV": 2.007, "highest_filled_state_shares": {"O": 0.95, "Si": 0.01, "Hf": 0.03, "Po": 0.0}, "lowest_empty_state_shares": {"O": 0.45, "Si": 0.04, "Hf": 0.0, "Po": 0.51}, "threshold_shift_V": -0.894, "largest_force_left_eV_per_angstrom": 0.349, "dopants": {"Po": {"effective_coordination_number": 3.64, "oxygen_bond_angstrom": 2.072, "share_of_its_oxygens_on_Si": 0.7, "share_of_its_oxygens_on_Hf": 0.26}}, "Si_O_Si_bridges": 36, "oxygens_on_one_Si": 24, "O_O_bonds": 0}, "structure_from_the_learned_potentials": {"cell_angstrom": [10.5, 10.5, 30.0], "elements": "O Si O O O Si Si Si Si O O Si O O O O Si O O O O O O Si O Si O O O O O Si O O O O Si O O Si O O Si O Si Si O O O Si Si Si Si O Si Si O Si O O O Si Si O O O O O O O O O O Hf O O O Hf Hf Hf O O O Hf O O O O Hf Hf Hf Hf O Hf Hf O O O O O Hf Hf O O O Hf Hf Hf O O O O O O O Hf O O O O O O O Hf O O Hf Hf Hf O O Hf O O O O Hf O O O O O O Hf O Po O O O O O Po O Po O O Po Po O O O Po Po Po O O O O", "tags": "100111011111110000011000110101110111101010111000010100011101000001110001222211122121211111112122112221212221222211121112211212122111221122112212111111111111111111111111", "positions_angstrom": [[3.447, 8.233, 15.747], [4.524, 10.298, 5.955], [1.972, 4.996, 6.501], [3.309, 10.071, 10.196], [8.627, 6.279, 16.844], [3.64, 2.118, 16.596], [3.104, 3.962, 7.071], [8.796, 0.468, 13.918], [4.198, 3.396, 12.175], [0.264, 2.203, 10.977], [9.498, 6.889, 10.67], [1.469, 3.09, 11.675], [3.344, 0.445, 16.704], [9.541, 0.871, 18.37], [4.598, 0.019, 7.593], [3.506, 0.895, 5.292], [0.924, 6.164, 6.966], [7.426, 4.479, 6.348], [9.435, 8.549, 8.665], [6.035, 8.158, 14.309], [5.64, 2.677, 12.36], [1.912, 10.171, 6.897], [0.801, 6.593, 8.536], [9.848, 1.529, 6.299], [8.724, 9.537, 14.594], [5.998, 9.248, 10.971], [3.828, 8.836, 5.731], [8.042, 2.153, 11.407], [4.62, 3.964, 6.404], [3.368, 2.358, 14.98], [9.346, 1.573, 14.972], [10.444, 7.599, 9.518], [3.237, 8.404, 8.25], [5.714, 5.633, 15.202], [6.054, 0.324, 11.341], [4.912, 8.408, 11.845], [2.449, 10.156, 17.848], [7.57, 10.186, 7.548], [3.17, 6.618, 10.42], [2.565, 8.672, 6.775], [9.632, 0.435, 12.524], [9.697, 3.078, 6.706], [2.22, 7.676, 14.814], [2.958, 2.385, 11.817], [6.718, 1.506, 12.188], [2.15, 1.126, 6.175], [9.974, 0.565, 7.612], [9.91, 5.659, 6.582], [6.497, 2.114, 6.935], [3.129, 5.034, 10.078], [7.138, 0.727, 6.365], [9.441, 1.267, 11.146], [8.919, 4.444, 7.054], [8.658, 4.427, 8.673], [4.135, 9.626, 8.878], [7.948, 7.126, 11.148], [5.584, 9.11, 9.423], [9.279, 3.068, 15.623], [6.092, 4.233, 8.55], [1.768, 4.367, 10.693], [2.488, 2.455, 7.071], [8.942, 10.105, 8.431], [6.124, 3.7, 7.007], [1.508, 7.546, 6.292], [8.492, 1.073, 5.52], [7.04, 6.47, 9.908], [9.008, 0.337, 9.899], [0.968, 8.556, 10.285], [3.309, 4.565, 8.536], [6.03, 0.002, 5.419], [0.724, 1.404, 5.442], [4.451, 4.346, 10.831], [3.615, 2.641, 22.89], [5.365, 3.758, 23.171], [0.118, 5.168, 22.69], [5.358, 5.129, 24.64], [10.372, 8.824, 19.425], [7.224, 0.114, 20.64], [7.07, 5.438, 20.561], [7.118, 1.175, 24.281], [7.116, 10.418, 22.699], [8.934, 1.356, 20.749], [1.864, 10.378, 24.653], [5.356, 2.73, 19.346], [7.112, 7.892, 22.882], [1.898, 9.247, 20.981], [5.362, 6.573, 20.799], [7.505, 8.678, 11.215], [1.688, 7.858, 19.324], [3.567, 0.255, 20.647], [0.127, 5.221, 20.512], [3.613, 5.459, 20.582], [3.603, 5.169, 22.69], [8.77, 2.736, 19.258], [8.869, 3.756, 23.174], [8.862, 5.131, 24.641], [1.802, 6.459, 20.836], [7.022, 1.372, 18.887], [8.87, 10.379, 24.651], [5.366, 10.379, 24.654], [5.363, 9.009, 23.181], [2.015, 2.726, 19.296], [3.612, 10.417, 22.697], [6.927, 6.781, 18.869], [0.118, 2.642, 22.892], [3.609, 6.42, 24.275], [1.866, 3.759, 23.178], [0.085, 0.015, 20.488], [0.117, 10.419, 22.693], [0.111, 7.893, 22.885], [5.369, 2.322, 24.701], [1.858, 7.572, 24.705], [2.371, 2.947, 17.189], [5.41, 4.027, 21.045], [5.434, 9.248, 20.855], [3.617, 1.172, 24.281], [0.27, 6.416, 18.787], [8.177, 4.076, 14.914], [8.581, 3.026, 17.108], [1.868, 2.321, 24.708], [5.363, 7.569, 24.703], [7.091, 4.013, 19.063], [9.367, 8.736, 16.973], [7.11, 6.422, 24.27], [8.827, 4.006, 21.007], [7.108, 5.168, 22.686], [5.297, 7.998, 19.225], [8.863, 9.01, 23.177], [0.117, 1.17, 24.281], [1.878, 3.997, 21.01], [1.042, 8.775, 14.42], [8.957, 7.464, 18.71], [7.119, 2.642, 22.887], [8.859, 7.571, 24.702], [5.097, 2.538, 17.149], [3.566, 9.526, 18.965], [1.861, 9.01, 23.178], [3.611, 7.892, 22.891], [3.685, 4.067, 19.17], [3.605, 6.934, 19.038], [1.862, 5.13, 24.652], [8.867, 2.322, 24.708], [8.81, 9.407, 21.197], [0.111, 6.423, 24.275], [1.024, 3.515, 13.175], [2.093, 4.039, 14.918], [0.231, 3.695, 15.708], [3.069, 7.137, 13.515], [5.758, 8.912, 17.221], [1.442, 0.65, 18.622], [7.541, 6.279, 12.458], [7.237, 4.475, 10.112], [0.113, 3.588, 19.149], [5.002, 9.468, 15.482], [1.253, 6.565, 15.514], [1.708, 8.798, 17.473], [7.15, 4.872, 16.552], [9.801, 7.778, 15.204], [8.879, 6.458, 20.51], [5.446, 1.3, 20.873], [7.613, 9.299, 18.958], [2.712, 8.397, 11.396], [8.045, 0.043, 17.37], [5.351, 6.443, 13.392], [7.248, 0.935, 13.6], [1.8, 1.345, 20.906], [3.719, 1.584, 19.143], [3.857, 4.432, 13.343]]}, "structure_after_r2SCAN": {"cell_angstrom": [10.5, 10.5, 30.0], "elements": "O Si O O O Si Si Si Si O O Si O O O O Si O O O O O O Si O Si O O O O O Si O O O O Si O O Si O O Si O Si Si O O O Si Si Si Si O Si Si O Si O O O Si Si O O O O O O O O O O Hf O O O Hf Hf Hf O O O Hf O O O O Hf Hf Hf Hf O Hf Hf O O O O O Hf Hf O O O Hf Hf Hf O O O O O O O Hf O O O O O O O Hf O O Hf Hf Hf O O Hf O O O O Hf O O O O O O Hf O Po O O O O O Po O Po O O Po Po O O O Po Po Po O O O O", "tags": "100111011111110000011000110101110111101010111000010100011101000001110001222211122121211111112122112221212221222211121112211212122111221122112212111111111111111111111111", "positions_angstrom": [[3.578, 7.516, 15.538], [4.524, 10.298, 5.955], [1.972, 4.996, 6.501], [3.342, 10.1, 10.173], [8.836, 5.851, 16.909], [3.741, 1.644, 16.639], [3.104, 3.962, 7.071], [8.821, 0.136, 13.872], [4.289, 3.285, 12.202], [0.358, 2.098, 11.002], [9.418, 6.761, 10.577], [1.578, 2.969, 11.699], [3.379, -0.039, 16.761], [9.649, 0.538, 18.095], [4.598, 0.019, 7.593], [3.506, 0.895, 5.292], [0.924, 6.164, 6.966], [7.426, 4.479, 6.348], [9.435, 8.549, 8.665], [6.213, 7.934, 14.427], [5.761, 2.594, 12.357], [1.912, 10.171, 6.897], [0.801, 6.593, 8.536], [9.848, 1.529, 6.299], [8.806, 9.134, 14.397], [6.006, 9.204, 10.941], [3.828, 8.836, 5.731], [8.147, 2.078, 11.473], [4.62, 3.964, 6.404], [3.491, 1.943, 15.031], [9.274, 1.125, 15.068], [10.422, 7.568, 9.535], [3.237, 8.404, 8.25], [6.137, 5.289, 15.091], [6.126, 0.305, 11.2], [4.981, 8.406, 11.904], [2.531, 9.657, 17.945], [7.57, 10.186, 7.548], [3.271, 6.555, 10.378], [2.565, 8.672, 6.775], [9.716, 0.291, 12.52], [9.697, 3.078, 6.706], [2.201, 7.244, 14.657], [3.07, 2.267, 11.804], [6.803, 1.384, 12.169], [2.15, 1.126, 6.175], [9.974, 0.565, 7.612], [9.91, 5.659, 6.582], [6.497, 2.114, 6.935], [3.205, 4.967, 10.104], [7.138, 0.727, 6.365], [9.526, 1.178, 11.179], [8.919, 4.444, 7.054], [8.658, 4.427, 8.673], [4.135, 9.626, 8.878], [7.926, 7.059, 11.145], [5.566, 9.012, 9.402], [9.414, 2.644, 15.662], [6.092, 4.233, 8.55], [1.865, 4.273, 10.741], [2.488, 2.455, 7.071], [8.942, 10.105, 8.431], [6.124, 3.7, 7.007], [1.508, 7.546, 6.292], [8.492, 1.073, 5.52], [6.914, 6.322, 10.063], [9.04, 0.314, 9.903], [0.913, 8.403, 10.457], [3.309, 4.565, 8.536], [6.03, 0.002, 5.419], [0.724, 1.404, 5.442], [4.529, 4.269, 10.864], [3.796, 2.091, 22.962], [5.546, 3.207, 23.243], [0.3, 4.617, 22.762], [5.54, 4.578, 24.712], [10.573, 8.357, 19.434], [7.416, -0.416, 20.712], [7.236, 4.912, 20.641], [7.299, 0.624, 24.353], [7.297, 9.868, 22.771], [9.164, 0.789, 20.653], [2.045, 9.828, 24.725], [5.508, 2.206, 19.413], [7.294, 7.341, 22.954], [2.081, 8.695, 21.057], [5.525, 6.047, 20.869], [7.519, 8.613, 11.169], [1.877, 7.329, 19.386], [3.768, -0.27, 20.737], [0.295, 4.705, 20.584], [3.776, 4.923, 20.673], [3.785, 4.618, 22.762], [8.947, 2.261, 19.263], [9.05, 3.206, 23.246], [9.043, 4.581, 24.713], [1.96, 5.937, 20.893], [7.175, 0.888, 18.926], [9.052, 9.828, 24.723], [5.547, 9.829, 24.726], [5.544, 8.459, 23.253], [2.176, 2.197, 19.39], [3.793, 9.867, 22.769], [7.096, 6.294, 18.925], [0.299, 2.091, 22.964], [3.79, 5.869, 24.347], [2.047, 3.208, 23.25], [0.309, -0.54, 20.633], [0.298, 9.869, 22.765], [0.293, 7.343, 22.957], [5.55, 1.771, 24.773], [2.039, 7.022, 24.777], [2.521, 2.46, 17.304], [5.6, 3.497, 21.1], [5.612, 8.732, 20.899], [3.798, 0.622, 24.353], [0.43, 5.924, 18.844], [8.415, 3.734, 14.943], [8.7, 2.741, 17.147], [2.049, 1.771, 24.78], [5.544, 7.019, 24.775], [7.242, 3.538, 19.084], [9.428, 8.349, 16.957], [7.292, 5.872, 24.342], [8.983, 3.47, 21.044], [7.289, 4.617, 22.758], [5.447, 7.455, 19.313], [9.045, 8.459, 23.249], [0.299, 0.62, 24.353], [2.048, 3.471, 21.073], [1.053, 8.442, 14.62], [9.136, 7.016, 18.807], [7.301, 2.092, 22.959], [9.04, 7.021, 24.774], [5.228, 1.963, 17.176], [3.664, 9.017, 19.04], [2.042, 8.459, 23.25], [3.792, 7.342, 22.963], [3.855, 3.54, 19.255], [3.766, 6.388, 19.099], [2.043, 4.579, 24.724], [9.048, 1.772, 24.78], [8.977, 8.851, 21.242], [0.293, 5.873, 24.347], [1.153, 3.345, 13.208], [2.216, 3.655, 15.0], [0.44, 3.03, 15.74], [2.856, 7.026, 13.184], [5.738, 8.311, 17.284], [1.518, 0.133, 18.725], [7.631, 6.27, 12.542], [7.249, 4.349, 10.079], [0.288, 3.09, 19.202], [4.943, 8.987, 15.649], [1.304, 6.009, 15.192], [1.908, 8.264, 17.482], [7.396, 4.463, 16.63], [9.812, 7.459, 15.204], [9.051, 5.942, 20.549], [5.636, 0.782, 20.932], [7.771, 8.851, 18.971], [2.803, 8.283, 11.394], [8.092, -0.375, 17.406], [5.644, 6.26, 13.467], [7.29, 0.634, 13.512], [1.998, 0.807, 21.005], [3.875, 1.047, 19.222], [3.946, 4.246, 13.424]]}, "run_times": ["melt and quench of 2 cells with the learned potential PET-MAD, 64 runs (168 atoms): 2,073 to 5,626 s each on 4 vCPUs (AMD EPYC, Intel Xeon).", "r²SCAN relaxation, 128 runs (168 atoms): 518 to 2,267 s each on 16 vCPUs (AMD EPYC, Intel Xeon).", "HSE06 single point, 4 runs (168 atoms): 678 to 897 s each on 16 vCPUs (AMD EPYC)."]}